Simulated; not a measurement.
{"formula": "Cu5Sn2S7", "space_group": "Cc", "property": "band gap", "method": {"name": "HSE06, without phonons or spin–orbit coupling, but for the values that name the coupling", "program": "dft", "known_error": "In our tests HSE06 closed several narrow gaps, of up to 0.3 eV, and an optical one of 0.75 eV. A zero can also be false where the real crystal has a lower symmetry."}, "notes": ["The calculation keeps the crystal's symmetry, so it could miss a gap that needs orbitals or charges to order, or atoms to pair."], "structure": {"cell": {"a": 16.946, "b": 6.56, "c": 9.842, "beta": 92.33}, "sites": [["Cu", "4a", 0, 0.1616, 0], ["Cu", "4a", 0.0732, 0.3243, 0.3551], ["Cu", "4a", 0.2153, 0.3343, 0.0663], ["Cu", "4a", 0.2872, 0.1664, 0.4236], ["Cu", "4a", 0.3571, 0.3329, 0.7808], ["Sn", "4a", 0.1483, 0.1573, 0.7034], ["Sn", "4a", 0.4241, 0.1663, 0.1317], ["S", "4a", 0.0354, 0.3404, 0.8082], ["S", "4a", 0.1046, 0.1868, 0.151], ["S", "4a", 0.1805, 0.343, 0.5], ["S", "4a", 0.2548, 0.166, 0.8771], ["S", "4a", 0.3147, 0.3433, 0.2304], ["S", "4a", 0.39, 0.1853, 0.5801], ["S", "4a", 0.4651, 0.3415, 0.9295]], "relaxed_in": "r²SCAN", "starting_structure": "a guess, made by putting other elements into another crystal's structure, and relaxing or resizing it with learned potentials"}, "values": {"band_gap_eV": 0.0, "band_gap_with_spin_orbit_eV": 0.0}, "measured": ["Measured on Cu5Sn2S7 (C2): optical gap 1.45 eV (film, direct, p-type, 5.3e20 cm-3 holes, Tauc plot).", "Measured on Cu5Sn2S7 (phase not stated): optical gap 1.45 eV (film)."], "ground_state": {"method": "r²SCAN", "program": "dft", "energy_above_hull_meV_per_atom": 11, "band_gap_eV": 0.0, "band_gap_with_spin_orbit_eV": 0.0, "magnetic_order": "none"}, "notes_on_the_results": {"notes": ["When HSE06 is made self-consistent with spin–orbit coupling, there is still no gap.", "The remaining notes are on the crystal's structure and ground state.", "Another structure of this formula, a measured one (COD 7246218) in space group C2, lies 8 meV per atom below the crystal."]}, "run_times": {"this_property": ["HSE06 single point with band energies (28 atoms, 30 k-points, bands at 7 k-points): 1.7 min on 32 vCPUs (Intel Xeon).", "HSE06 single point (28 atoms, 30 k-points): 70 s on 32 vCPUs (Intel Xeon).", "r²SCAN+SOC single point with band energies (28 atoms, 50 k-points, with a search for the band edges over many further k-points): 82 s on 16 vCPUs (Intel Xeon).", "HSE06+SOC single point with band energies (28 atoms, 30 k-points, bands at 2 k-points): 45 min on 8 vCPUs (Intel Xeon).", "Together these used 7.9 vCPU-hours."]}}